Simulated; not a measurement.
{"formula": "In3AlN4", "space_group": "Cm", "property": "thermal expansion", "method": {"name": "the quasi-harmonic approximation to first order (Grüneisen's relation), by finite displacements in r²SCAN", "program": "The DFT code for the forces and stresses, with our own scripts for the phonons and their sums", "known_error": "In our test of r²SCAN on 31 insulators without moments, mostly simple and all bonded in three dimensions, the mean coefficient near 300 K was typically 9% from the measured one, and nine in ten were within 20%, while the seven whose axes were compared, all uniaxial, were typically 1 × 10⁻⁶/K off along an axis and 4 at worst, which a crystal that expands more may exceed."}, "notes": ["The phonons are frozen waves at 6 special wavevectors, in supercells of up to 32 atoms, with the crystal pulled and pushed by up to 0.8%.", "The modes and the stiffness are kept as at 0 K, so above 300 K a real crystal's coefficient usually rises further than these do.", "The full quasi-harmonic approximation, which lets the crystal soften as it swells and here, as a simplification, takes each frequency as a straight line in the strain, tends to overshoot in insulators.", "The listed modes are at the volume of 0 K, and their Grüneisen parameters are for pressure from all sides. A single mode's is less sure than a group's, above all at a low frequency.", "Left out are defects, melting and other changes of phase, and any anharmonicity beyond the modes' shift with strain.", "A mean coefficient is over the directions, and at one temperature unless a range is named. The bulk moduli are Reuss's bound. Those at 0 and 300 K are the static lattice's at those temperatures' volumes, so they have only the softening that comes from swelling. The modes are grouped by frequency, and their Grüneisen parameters are weighted by heat capacity. Those, the thermal pressures and any compliances are at the volume of 0 K with zero-point motion, and the mean coefficient is the thermal pressure over three times the modulus there.", "Wavevectors q are in the reciprocal axes of the conventional cell."], "caution": "Some of these results are doubtful; see the notes after them.", "values": {"mean_linear_expansion_at_300_K_1e-6_per_K": 4.0, "expansion_by_axis_at_300_K_1e-6_per_K": {"a": 3.6, "b": 4.4, "c": 4.2}, "principal_expansions_at_300_K_1e-6_per_K": [3.2, 4.2, 4.4], "mean_linear_expansion_by_temperature_1e-6_per_K": {"100 K": null, "200 K": 2.5, "300 K": 4.0, "400 K": 4.8, "500 K": 5.2, "700 K": 5.7, "1000 K": 5.9, "1300 K": 6.0}, "mean_linear_expansion_from_300_to_1000_K_1e-6_per_K": 5.4, "fully_quasi_harmonic_expansion_at_300_K_1e-6_per_K": 4.0, "mean_gruneisen_parameter_at_300_K": 0.82, "mean_frequency_by_half_of_the_modes_cm-1": {"lower": 183, "upper": 562}, "gruneisen_parameter_by_half_of_the_modes": {"lower": 0.4, "upper": 1.5}, "part_of_mean_expansion_by_half_of_the_modes_1e-6_per_K": {"lower": 1.3, "upper": 2.7}, "thermal_pressure_at_300_K_MPa_per_K": 1.8, "zero_point_swelling_percent_of_volume": 0.65, "volume_at_300_K_Å3_per_atom": 14.29, "density_at_300_K_g_per_cm3": 6.21, "static_bulk_modulus_GPa": 154, "bulk_modulus_at_0_K_GPa": 150, "bulk_modulus_at_300_K_GPa": 149, "heat_capacity_at_constant_pressure_at_300_K_J_per_K_mol_atoms": 18.7, "specific_heat_at_300_K_J_per_g_K": 0.349, "calculated_wavevectors": [{"at": "q = (1, 0, 0)", "percent_of_zone": 12.5, "modes_as_cm-1_and_gruneisen_parameter": [[68, -0.8], [70, -0.6], [79, -0.5], [89, -0.3], [98, -1.0], [129, 0.6], [160, 1.0], [172, 1.02], [214, 0.18], [218, 0.92], [308, 1.15], [328, 1.28], [480, 2.06], [481, 1.5], [491, 1.78], [510, 1.36], [518, 1.38], [522, 1.59], [553, 1.32], [587, 1.32], [593, 1.36], [625, 1.21], [634, 1.37], [693, 1.34]]}, {"at": "q = (1, 0, 1/2)", "percent_of_zone": 12.5, "modes_as_cm-1_and_gruneisen_parameter": [[78, -0.9], [80, -0.3], [87, -0.5], [100, -0.2], [106, -0.4], [143, 0.8], [153, 0.8], [170, 1.06], [212, 1.05], [217, 0.24], [303, 1.13], [325, 1.3], [482, 2.32], [490, 1.52], [495, 1.51], [515, 1.29], [520, 1.36], [534, 1.58], [548, 1.31], [591, 1.31], [595, 1.41], [623, 1.2], [648, 1.36], [690, 1.29]]}, {"at": "q = (3/4, 1/4, 0)", "percent_of_zone": 25.0, "modes_as_cm-1_and_gruneisen_parameter": [[94, -0.1], [97, 0.1], [118, 0.3], [127, 0.4], [136, 0.4], [147, 0.3], [163, 0.7], [170, 0.81], [213, 1.04], [297, 1.1], [322, 1.07], [332, 1.19], [483, 1.53], [504, 1.71], [511, 1.58], [525, 1.65], [536, 1.47], [543, 1.31], [578, 1.38], [589, 1.39], [605, 1.31], [613, 1.25], [628, 1.31], [665, 1.37]]}, {"at": "q = (3/4, 1/4, −1/2)", "percent_of_zone": 25.0, "modes_as_cm-1_and_gruneisen_parameter": [[91, -0.3], [102, -0.1], [110, 0.0], [114, 0.0], [134, 0.4], [138, 0.2], [165, 0.7], [171, 0.67], [217, 1.05], [305, 1.04], [321, 1.07], [336, 1.22], [485, 1.47], [495, 1.81], [505, 1.77], [517, 1.63], [530, 1.35], [555, 1.35], [561, 1.34], [590, 1.43], [607, 1.34], [617, 1.2], [635, 1.37], [661, 1.32]]}, {"at": "q = (1/2, 1/2, 0)", "percent_of_zone": 12.5, "modes_as_cm-1_and_gruneisen_parameter": [[99, -0.4], [110, 0.2], [132, 0.3], [136, 0.5], [142, 0.2], [156, 0.6], [177, 0.41], [195, 0.88], [224, 1.0], [335, 0.89], [342, 0.9], [378, 1.51], [480, 1.55], [497, 1.75], [510, 1.47], [528, 1.77], [548, 1.37], [566, 1.31], [591, 1.33], [596, 1.51], [598, 1.34], [610, 1.28], [621, 1.4], [629, 1.25]]}, {"at": "q = (1/2, 1/2, 1/2)", "percent_of_zone": 12.5, "modes_as_cm-1_and_gruneisen_parameter": [[91, -0.8], [105, -0.3], [109, -0.5], [115, 0.0], [129, 0.0], [141, 0.5], [174, 0.32], [199, 0.55], [237, 0.97], [341, 0.92], [347, 0.91], [396, 1.39], [468, 1.76], [498, 1.6], [508, 1.82], [512, 1.52], [531, 1.47], [561, 1.38], [570, 1.3], [590, 1.36], [605, 1.56], [621, 1.36], [621, 1.27], [628, 1.24]]}]}, "structure": {"cell": {"a": 12.596, "b": 3.421, "c": 5.952, "beta": 117.86}, "sites": [["In", "2a", 0, 0, 0], ["In", "2a", 0.2424, 0, 0.9055], ["In", "2a", 0.4867, 0, 0.4897], ["Al", "2a", 0.7442, 0, 0.4169], ["N", "2a", 0.1964, 0, 0.2227], ["N", "2a", 0.4326, 0, 0.0973], ["N", "2a", 0.6818, 0, 0.6555], ["N", "2a", 0.9157, 0, 0.5901]], "relaxed_in": "r²SCAN", "starting_structure": "an ordered model of a disordered alloy, made by putting other elements into a structure from the Materials Project or the Crystallography Open Database and relaxing it with the learned potential PET-OMat"}, "ground_state": {"method": "r²SCAN", "program": "dft", "energy_above_hull_meV_per_atom": 69, "magnetic_order": "none"}, "notes_on_the_results": {"notes": ["As a check, a set that samples the zone more coarsely (one special wavevector, in a supercell of 32 atoms) gives a mean coefficient of 3.9 × 10⁻⁶/K and a mean Grüneisen parameter of 0.81. In one direction the two sets' coefficients differ by up to 0.9 × 10⁻⁶/K. Both sets were chosen by the learned potentials PET-OMAD and PET-MAD, which give 4.5 and 3.6 × 10⁻⁶/K for the mean coefficient, on structures that the potentials relaxed and DFT didn't.", "At 100 K these wavevectors give a mean coefficient of 0.6 × 10⁻⁶/K, which may be far off and isn't counted as a result, since they stand poorly for the lowest modes.", "In the coarser set of wavevectors, the Grüneisen parameters of the groups of modes differ by up to 0.01, and their mean frequencies by up to 2%.", "Modes with a negative Grüneisen parameter cancel 7% of what the rest adds to the mean coefficient. In the coarser set that share is 5%.", "In so low a symmetry the expansion's principal directions needn't be the cell's axes. That of the lowest coefficient lies at 40° to a, 90° to b and 78° to c, and that of the highest at 90° to a, 0° to b and 90° to c. At the rate that holds at 300 K, β changes by +0.04° for each 1000 K.", "In DFT the crystal has no imaginary mode at the wavevectors that were calculated for these numbers, near the volume that zero-point motion gives it. It is stable throughout the zone in the learned potentials PET-OMAD, PET-MAD and PET-OMat, on structures that the potentials relaxed and DFT didn't.", "A separate calculation of its harmonic spectrum, by frozen waves, found no imaginary mode at its own wavevectors.", "The remaining notes are on the crystal's structure and ground state.", "At its size, the gap in r²SCAN is typically 20 to 40% too narrow, by our tests, and can be under half the real one."]}, "run_times": {"this_property": ["The learned potential PET-OMAD, relaxation, and quasi-harmonic phonons in supercells (8-atom unit cell): 63 s on 4 vCPUs (AMD EPYC).", "The learned potential PET-MAD, relaxation, and quasi-harmonic phonons in supercells (8-atom unit cell): 81 s on 4 vCPUs (AMD EPYC).", "The learned potential PET-OMat, relaxation, and quasi-harmonic phonons in supercells (8-atom unit cell): 1.8 min on 4 vCPUs (AMD EPYC).", "r²SCAN single point, 60 runs (8 atoms, 480 k-points): 18 to 27 s each on 4 vCPUs (AMD EPYC), summing to 22 min.", "r²SCAN single point, 1232 runs: from 12 s (16 atoms, 224 k-points) to 1.8 min (32 atoms, 140 k-points) on 16 vCPUs (AMD EPYC), summing to 13 h.", "Together these used 204 vCPU-hours."]}}